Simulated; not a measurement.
{"formula": "BaS6", "space_group": "Pbca", "property": "vacancy", "of": {"defect": "Ba vacancy", "charge": 0}, "method": {"name": "r²SCAN+rVV10 supercell, relaxed in a fixed cell", "program": "dft", "known_error": "In 25 pure metals the vacancy's energy was 0.3 eV from the measured one on average and up to 1.1 eV off, and five vacancies other than O's in compounds with a gap were 0.2 to 1.1 eV too low; no alloy or metallic compound was checked, and of magnetic compounds only two oxides, whose O vacancies were 0.3 and 0.9 eV too high."}, "notes": ["It is in a supercell of 112 atoms that repeats every 12.9 Å.", "In the compound the chemical potential of Ba is at most its element's, and wherever it is lower, the vacancy costs less by as much.", "Only the neutral defect was calculated, though in a crystal with a gap a charged one may cost less.", "The remaining notes are on the crystal's structure and ground state.", "The gap in r²SCAN+rVV10 is typically 20 to 30% too narrow, by our tests."], "caution": "Some of these results are doubtful; see the notes after them.", "structure": {"cell": {"a": 7.699, "b": 10.329, "c": 17.651}, "sites": [["Ba", "8c", 0.0083, 0.2069, 0.1287], ["S", "8c", 0.1137, 0.6067, 0.6586], ["S", "8c", 0.1552, 0.118, 0.2932], ["S", "8c", 0.1682, 0.2013, 0.9629], ["S", "8c", 0.1758, 0.0091, 0.59], ["S", "8c", 0.2139, 0.5683, 0.7634], ["S", "8c", 0.2483, 0.0146, 0.9801]], "relaxed_in": "r²SCAN+rVV10", "starting_structure": "a calculated one from the Open Quantum Materials Database"}, "values": {"formation_energy_with_its_atom_put_in_its_element_eV": 6.34, "element_as": "bcc Ba (space group Im-3m)", "change_of_net_moment_muB": 0.0}, "ground_state": {"method": "r²SCAN+rVV10", "program": "dft", "energy_above_hull_meV_per_atom": 92, "magnetic_order": "none"}, "notes_on_the_results": {"notes": ["With no atom moved, it would take 7.09 eV in a run without spin, and perhaps far less with spin.", "Relaxing moves the nearest atoms: 11 S by between 1.44 Å inwards and 0.20 Å outwards. The distances that shorten by 0.4 Å or more, to under 3.6 Å, are 1 S–S from 4.14 to 2.23 Å, 1 S–S from 4.42 to 3.29 Å, 1 S–S from 3.88 to 3.34 Å, 1 S–S from 4.03 to 3.37 Å and 1 S–S from 4.82 to 3.40 Å. One further S atom moves by 1.1 Å.", "The crystal's gap in r²SCAN+rVV10 is 1.27 eV, and the vacancy leaves no level deep in it, and no free electrons or holes. Its filled levels lie up to about 0.1 eV above the valence band.", "A learned potential (PET-OMat) gave DFT its first guess, and found no other low minimum by pushing the atoms around this vacancy. From the undistorted crystal, DFT reached the same energy. Four further starting structures for DFT had a new bond between two of the vacancy's anions. Those gave no clearly lower form. Also relaxed: the same site from a starting structure with bonded anions, 0.34 eV higher (its largest move is S's 2.73 Å and its shortest new contact is S–S at 1.96 Å)."]}, "run_times": {"this_property": ["The learned potential PET-OMat, relaxations of a supercell with a vacancy (111 atoms, 1 defect position): 65 s on 16 vCPUs (Intel Xeon).", "r²SCAN+rVV10 relaxation in a fixed cell, 11 runs (4 k-points): from 44 s (112 atoms, 8 steps) to 18 min (111 atoms, spin-polarised, 25 steps) on 16 vCPUs, summing to 52 min.", "r²SCAN+rVV10 single point, 16 runs: from 6 s (56 atoms, 8 k-points) to 2.3 min (111 atoms, 4 k-points, spin-polarised) on 16 vCPUs, summing to 15 min.", "Together these used 18 vCPU-hours.", "Its runs, timed or not, include those on the perfect crystal, but not any shared ones behind its element's energy."]}}